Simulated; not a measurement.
{"series": "insertion in a surface bond, as the face changes (reaction: SiHCl(g) + H* → SiH₂Cl*; crystal: 4H-SiC; cover of the other sites: H)", "what_changes": "the face", "about": "These values are gathered from the members' own records, and the series may have further members that aren't given here. A pair of members is compared in the methods that have both. The methods disagree on it if two put it in opposite orders, each by more than any stated margin, and it's otherwise too close to tell if one is within that margin. Signs are counted likewise. A percentage is null where the mean size is within the margin. Agreement between methods doesn't show that they're right.", "quantities": [{"quantity": "the barrier from the lowest earlier minimum on the surface to the saddle, in eV", "methods_and_checks": ["Plane-wave PAW DFT on slabs in the DFT code, with no zero-point terms. A learned potential proposed the structures, r²SCAN+rVV10 converged them, and any other method is a single point on those. This sort of step hasn't been checked against measurements. Where 17 of our saddles' energies from the gas were set against experiments, mostly for small molecules on silicon and metals, r²SCAN+rVV10 was off by 0.38 eV on average (70% of their mean size), and too low in 16. On the same structures the error was 0.30 eV (55%) in rev-vdW-DF2, 0.28 eV (51%) in RPBE. RPBE has no dispersion term, so can put a state that dispersion binds, as it does a large adsorbed molecule, far too high. The methods' agreement is therefore also counted without it. A value “on a cluster” is a hybrid's on the slab, corrected to the named method on a cluster that is cut from it, and so isn't independent of that hybrid's."], "members": [{"member": "(000-1) with bilayer steps, at a surface Si atom at a step's edge", "r²SCAN+rVV10": 0.4, "CCSD(T) on a cluster": 0.55, "HSE06-D3(BJ)": 0.45, "rev-vdW-DF2": 0.48, "RPBE": 0.52, "ωB97M-V": 0.59}, {"member": "(000-1), at a surface C atom", "r²SCAN+rVV10": 0.89, "CCSD(T) on a cluster": 1.1, "HSE06-D3(BJ)": 1.01, "rev-vdW-DF2": 0.98, "RPBE": 1.19, "ωB97M-V": 1.22}, {"member": "(0001) with bilayer steps, at a surface C atom at a step's edge", "r²SCAN+rVV10": 1.5, "CCSD(T) on a cluster": 1.62, "HSE06-D3(BJ)": 1.59, "rev-vdW-DF2": 1.48, "RPBE": 1.67, "ωB97M-V": 1.84}, {"member": "(0001), at a surface Si atom", "r²SCAN+rVV10": 0.19, "CCSD(T) on a cluster": 0.24, "HSE06-D3(BJ)": 0.14, "rev-vdW-DF2": 0.25, "RPBE": 0.36, "ωB97M-V": 0.24}, {"member": "(11-20), at a surface Si atom", "r²SCAN+rVV10": 0.29, "CCSD(T) on a cluster": 0.41, "HSE06-D3(BJ)": 0.34, "rev-vdW-DF2": 0.38, "RPBE": 0.45, "ωB97M-V": 0.46}], "agreement": {"margin": 0.03, "all methods but CCSD(T) on a cluster and RPBE": {"on_each_member's_sign": {"agree": 5, "disagree": 0}, "on_each_pair's_order": {"agree": 10, "disagree": 0}}, "all methods": {"on_each_member's_sign": {"agree": 5, "disagree": 0}, "on_each_pair's_order": {"agree": 10, "disagree": 0}}, "HSE06-D3(BJ) against r²SCAN+rVV10": {"on_each_member's_sign": {"agree": 5, "disagree": 0}, "on_each_pair's_order": {"agree": 10, "disagree": 0}, "mean_difference": 0.052, "mean_absolute_difference_as_percent_of_the_mean_size": 11.0, "mean_absolute_difference_in_changes_between_members_as_percent_of_their_mean_size": 11.8}, "rev-vdW-DF2 against r²SCAN+rVV10": {"on_each_member's_sign": {"agree": 5, "disagree": 0}, "on_each_pair's_order": {"agree": 10, "disagree": 0}, "mean_difference": 0.06, "mean_absolute_difference_as_percent_of_the_mean_size": 10.4, "mean_absolute_difference_in_changes_between_members_as_percent_of_their_mean_size": 7.8}, "ωB97M-V against r²SCAN+rVV10": {"on_each_member's_sign": {"agree": 5, "disagree": 0}, "on_each_pair's_order": {"agree": 10, "disagree": 0}, "mean_difference": 0.216, "mean_absolute_difference_as_percent_of_the_mean_size": 33.0, "mean_absolute_difference_in_changes_between_members_as_percent_of_their_mean_size": 23.0}, "CCSD(T) on a cluster against r²SCAN+rVV10": {"on_each_member's_sign": {"agree": 5, "disagree": 0}, "on_each_pair's_order": {"agree": 10, "disagree": 0}, "mean_difference": 0.13, "mean_absolute_difference_as_percent_of_the_mean_size": 19.9, "mean_absolute_difference_in_changes_between_members_as_percent_of_their_mean_size": 10.9}, "RPBE against r²SCAN+rVV10": {"on_each_member's_sign": {"agree": 5, "disagree": 0}, "on_each_pair's_order": {"agree": 10, "disagree": 0}, "mean_difference": 0.184, "mean_absolute_difference_as_percent_of_the_mean_size": 28.1, "mean_absolute_difference_in_changes_between_members_as_percent_of_their_mean_size": 11.5}}}, {"quantity": "the largest rise on the whole way from the reactants to the products, any desorption included, in eV", "methods_and_checks": ["Plane-wave PAW DFT on slabs in the DFT code, with no zero-point terms. A learned potential proposed the structures, r²SCAN+rVV10 converged them, and any other method is a single point on those. This sort of step hasn't been checked against measurements. Where 17 of our saddles' energies from the gas were set against experiments, mostly for small molecules on silicon and metals, r²SCAN+rVV10 was off by 0.38 eV on average (70% of their mean size), and too low in 16. On the same structures the error was 0.30 eV (55%) in rev-vdW-DF2, 0.28 eV (51%) in RPBE. RPBE has no dispersion term, so can put a state that dispersion binds, as it does a large adsorbed molecule, far too high. The methods' agreement is therefore also counted without it. A value “on a cluster” is a hybrid's on the slab, corrected to the named method on a cluster that is cut from it, and so isn't independent of that hybrid's."], "members": [{"member": "(000-1) with bilayer steps, at a surface Si atom at a step's edge", "r²SCAN+rVV10": 0.4, "CCSD(T) on a cluster": 0.55, "HSE06-D3(BJ)": 0.45, "rev-vdW-DF2": 0.48, "RPBE": 0.52, "ωB97M-V": 0.59}, {"member": "(000-1), at a surface C atom", "r²SCAN+rVV10": 0.89, "CCSD(T) on a cluster": 1.1, "HSE06-D3(BJ)": 1.01, "rev-vdW-DF2": 0.98, "RPBE": 1.27, "ωB97M-V": 1.22}, {"member": "(0001) with bilayer steps, at a surface C atom at a step's edge", "r²SCAN+rVV10": 1.5, "CCSD(T) on a cluster": 1.62, "HSE06-D3(BJ)": 1.59, "rev-vdW-DF2": 1.48, "RPBE": 1.67, "ωB97M-V": 1.84}, {"member": "(0001), at a surface Si atom", "r²SCAN+rVV10": 0.19, "CCSD(T) on a cluster": 0.24, "HSE06-D3(BJ)": 0.14, "rev-vdW-DF2": 0.25, "RPBE": 0.36, "ωB97M-V": 0.24}, {"member": "(11-20), at a surface Si atom", "r²SCAN+rVV10": 0.29, "CCSD(T) on a cluster": 0.41, "HSE06-D3(BJ)": 0.34, "rev-vdW-DF2": 0.38, "RPBE": 0.45, "ωB97M-V": 0.46}], "agreement": {"margin": 0.03, "all methods but CCSD(T) on a cluster and RPBE": {"on_each_member's_sign": {"agree": 5, "disagree": 0}, "on_each_pair's_order": {"agree": 10, "disagree": 0}}, "all methods": {"on_each_member's_sign": {"agree": 5, "disagree": 0}, "on_each_pair's_order": {"agree": 10, "disagree": 0}}, "HSE06-D3(BJ) against r²SCAN+rVV10": {"on_each_member's_sign": {"agree": 5, "disagree": 0}, "on_each_pair's_order": {"agree": 10, "disagree": 0}, "mean_difference": 0.052, "mean_absolute_difference_as_percent_of_the_mean_size": 11.0, "mean_absolute_difference_in_changes_between_members_as_percent_of_their_mean_size": 11.8}, "rev-vdW-DF2 against r²SCAN+rVV10": {"on_each_member's_sign": {"agree": 5, "disagree": 0}, "on_each_pair's_order": {"agree": 10, "disagree": 0}, "mean_difference": 0.06, "mean_absolute_difference_as_percent_of_the_mean_size": 10.4, "mean_absolute_difference_in_changes_between_members_as_percent_of_their_mean_size": 7.8}, "ωB97M-V against r²SCAN+rVV10": {"on_each_member's_sign": {"agree": 5, "disagree": 0}, "on_each_pair's_order": {"agree": 10, "disagree": 0}, "mean_difference": 0.216, "mean_absolute_difference_as_percent_of_the_mean_size": 33.0, "mean_absolute_difference_in_changes_between_members_as_percent_of_their_mean_size": 23.0}, "CCSD(T) on a cluster against r²SCAN+rVV10": {"on_each_member's_sign": {"agree": 5, "disagree": 0}, "on_each_pair's_order": {"agree": 10, "disagree": 0}, "mean_difference": 0.13, "mean_absolute_difference_as_percent_of_the_mean_size": 19.9, "mean_absolute_difference_in_changes_between_members_as_percent_of_their_mean_size": 10.9}, "RPBE against r²SCAN+rVV10": {"on_each_member's_sign": {"agree": 5, "disagree": 0}, "on_each_pair's_order": {"agree": 10, "disagree": 0}, "mean_difference": 0.2, "mean_absolute_difference_as_percent_of_the_mean_size": 30.6, "mean_absolute_difference_in_changes_between_members_as_percent_of_their_mean_size": 16.5}}}, {"quantity": "the saddle's energy from the gas, in eV", "methods_and_checks": ["Plane-wave PAW DFT on slabs in the DFT code, with no zero-point terms. A learned potential proposed the structures, r²SCAN+rVV10 converged them, and any other method is a single point on those. This sort of step hasn't been checked against measurements. Where 17 of our saddles' energies from the gas were set against experiments, mostly for small molecules on silicon and metals, r²SCAN+rVV10 was off by 0.38 eV on average (70% of their mean size), and too low in 16. On the same structures the error was 0.30 eV (55%) in rev-vdW-DF2, 0.28 eV (51%) in RPBE. RPBE has no dispersion term, so can put a state that dispersion binds, as it does a large adsorbed molecule, far too high. The methods' agreement is therefore also counted without it. A value “on a cluster” is a hybrid's on the slab, corrected to the named method on a cluster that is cut from it, and so isn't independent of that hybrid's."], "members": [{"member": "(000-1) with bilayer steps, at a surface Si atom at a step's edge", "r²SCAN+rVV10": -0.53, "CCSD(T) on a cluster": -0.2, "HSE06-D3(BJ)": -0.63, "rev-vdW-DF2": -0.35, "RPBE": 0.23, "ωB97M-V": -0.2}, {"member": "(000-1), at a surface C atom", "r²SCAN+rVV10": 0.48, "CCSD(T) on a cluster": 0.77, "HSE06-D3(BJ)": 0.47, "rev-vdW-DF2": 0.6, "RPBE": 1.27, "ωB97M-V": 0.89}, {"member": "(0001) with bilayer steps, at a surface C atom at a step's edge", "r²SCAN+rVV10": 0.8, "CCSD(T) on a cluster": 1.09, "HSE06-D3(BJ)": 0.78, "rev-vdW-DF2": 0.86, "RPBE": 1.5, "ωB97M-V": 1.28}, {"member": "(0001), at a surface Si atom", "r²SCAN+rVV10": -0.28, "CCSD(T) on a cluster": -0.08, "HSE06-D3(BJ)": -0.49, "rev-vdW-DF2": -0.18, "RPBE": 0.37, "ωB97M-V": -0.11}, {"member": "(11-20), at a surface Si atom", "r²SCAN+rVV10": -0.54, "CCSD(T) on a cluster": -0.22, "HSE06-D3(BJ)": -0.63, "rev-vdW-DF2": -0.36, "RPBE": 0.24, "ωB97M-V": -0.22}], "agreement": {"margin": 0.03, "all methods but CCSD(T) on a cluster and RPBE": {"on_each_member's_sign": {"agree": 5, "disagree": 0}, "on_each_pair's_order": {"agree": 9, "disagree": 0, "too_close_to_tell": 1}}, "all methods": {"on_each_member's_sign": {"agree": 2, "disagree": 3}, "on_each_pair's_order": {"agree": 9, "disagree": 0, "too_close_to_tell": 1}}, "HSE06-D3(BJ) against r²SCAN+rVV10": {"on_each_member's_sign": {"agree": 5, "disagree": 0}, "on_each_pair's_order": {"agree": 9, "disagree": 0, "too_close_to_tell": 1}, "mean_difference": -0.086, "mean_absolute_difference_as_percent_of_the_mean_size": 16.3, "mean_absolute_difference_in_changes_between_members_as_percent_of_their_mean_size": 13.0}, "rev-vdW-DF2 against r²SCAN+rVV10": {"on_each_member's_sign": {"agree": 5, "disagree": 0}, "on_each_pair's_order": {"agree": 9, "disagree": 0, "too_close_to_tell": 1}, "mean_difference": 0.128, "mean_absolute_difference_as_percent_of_the_mean_size": 24.3, "mean_absolute_difference_in_changes_between_members_as_percent_of_their_mean_size": 8.7}, "ωB97M-V against r²SCAN+rVV10": {"on_each_member's_sign": {"agree": 5, "disagree": 0}, "on_each_pair's_order": {"agree": 9, "disagree": 0, "too_close_to_tell": 1}, "mean_difference": 0.342, "mean_absolute_difference_as_percent_of_the_mean_size": 65.0, "mean_absolute_difference_in_changes_between_members_as_percent_of_their_mean_size": 19.2}, "CCSD(T) on a cluster against r²SCAN+rVV10": {"on_each_member's_sign": {"agree": 5, "disagree": 0}, "on_each_pair's_order": {"agree": 9, "disagree": 0, "too_close_to_tell": 1}, "mean_difference": 0.286, "mean_absolute_difference_as_percent_of_the_mean_size": 54.4, "mean_absolute_difference_in_changes_between_members_as_percent_of_their_mean_size": 7.9}, "RPBE against r²SCAN+rVV10": {"on_each_member's_sign": {"agree": 2, "disagree": 3}, "on_each_pair's_order": {"agree": 9, "disagree": 0, "too_close_to_tell": 1}, "mean_difference": 0.736, "mean_absolute_difference_as_percent_of_the_mean_size": 139.9, "mean_absolute_difference_in_changes_between_members_as_percent_of_their_mean_size": 9.8}}}, {"quantity": "the adsorption energy, in eV", "methods_and_checks": ["Plane-wave PAW DFT on slabs in the DFT code, with no zero-point terms. A learned potential proposed the structures, r²SCAN+rVV10 converged them, and any other method is a single point on those. This sort of step hasn't been checked against measurements. Where 17 of our saddles' energies from the gas were set against experiments, mostly for small molecules on silicon and metals, r²SCAN+rVV10 was off by 0.38 eV on average (70% of their mean size), and too low in 16. On the same structures the error was 0.30 eV (55%) in rev-vdW-DF2, 0.28 eV (51%) in RPBE. RPBE has no dispersion term, so can put a state that dispersion binds, as it does a large adsorbed molecule, far too high. The methods' agreement is therefore also counted without it. A value “on a cluster” is a hybrid's on the slab, corrected to the named method on a cluster that is cut from it, and so isn't independent of that hybrid's."], "members": [{"member": "(000-1) with bilayer steps, at a surface Si atom at a step's edge", "r²SCAN+rVV10": -0.93, "CCSD(T) on a cluster": -0.75, "HSE06-D3(BJ)": -1.08, "rev-vdW-DF2": -0.83, "RPBE": -0.29, "ωB97M-V": -0.79}, {"member": "(000-1), at a surface C atom", "r²SCAN+rVV10": -0.41, "CCSD(T) on a cluster": -0.32, "HSE06-D3(BJ)": -0.54, "rev-vdW-DF2": -0.39, "RPBE": 0.08, "ωB97M-V": -0.33}, {"member": "(0001) with bilayer steps, at a surface C atom at a step's edge", "r²SCAN+rVV10": -0.7, "CCSD(T) on a cluster": -0.53, "HSE06-D3(BJ)": -0.82, "rev-vdW-DF2": -0.63, "RPBE": -0.17, "ωB97M-V": -0.56}, {"member": "(0001), at a surface Si atom", "r²SCAN+rVV10": -0.47, "CCSD(T) on a cluster": -0.32, "HSE06-D3(BJ)": -0.63, "rev-vdW-DF2": -0.43, "RPBE": 0.01, "ωB97M-V": -0.36}, {"member": "(11-20), at a surface Si atom", "r²SCAN+rVV10": -0.82, "CCSD(T) on a cluster": -0.63, "HSE06-D3(BJ)": -0.97, "rev-vdW-DF2": -0.73, "RPBE": -0.21, "ωB97M-V": -0.67}], "agreement": {"margin": 0.03, "all methods but CCSD(T) on a cluster and RPBE": {"on_each_member's_sign": {"agree": 5, "disagree": 0}, "on_each_pair's_order": {"agree": 9, "disagree": 0, "too_close_to_tell": 1}}, "all methods": {"on_each_member's_sign": {"agree": 3, "disagree": 1, "too_close_to_tell": 1}, "on_each_pair's_order": {"agree": 9, "disagree": 0, "too_close_to_tell": 1}}, "HSE06-D3(BJ) against r²SCAN+rVV10": {"on_each_member's_sign": {"agree": 5, "disagree": 0}, "on_each_pair's_order": {"agree": 10, "disagree": 0}, "mean_difference": -0.142, "mean_absolute_difference_as_percent_of_the_mean_size": 21.3, "mean_absolute_difference_in_changes_between_members_as_percent_of_their_mean_size": 7.2}, "rev-vdW-DF2 against r²SCAN+rVV10": {"on_each_member's_sign": {"agree": 5, "disagree": 0}, "on_each_pair's_order": {"agree": 10, "disagree": 0}, "mean_difference": 0.064, "mean_absolute_difference_as_percent_of_the_mean_size": 9.6, "mean_absolute_difference_in_changes_between_members_as_percent_of_their_mean_size": 15.1}, "ωB97M-V against r²SCAN+rVV10": {"on_each_member's_sign": {"agree": 5, "disagree": 0}, "on_each_pair's_order": {"agree": 9, "disagree": 0, "too_close_to_tell": 1}, "mean_difference": 0.124, "mean_absolute_difference_as_percent_of_the_mean_size": 18.6, "mean_absolute_difference_in_changes_between_members_as_percent_of_their_mean_size": 12.2}, "CCSD(T) on a cluster against r²SCAN+rVV10": {"on_each_member's_sign": {"agree": 5, "disagree": 0}, "on_each_pair's_order": {"agree": 9, "disagree": 0, "too_close_to_tell": 1}, "mean_difference": 0.156, "mean_absolute_difference_as_percent_of_the_mean_size": 23.4, "mean_absolute_difference_in_changes_between_members_as_percent_of_their_mean_size": 16.5}, "RPBE against r²SCAN+rVV10": {"on_each_member's_sign": {"agree": 3, "disagree": 1, "too_close_to_tell": 1}, "on_each_pair's_order": {"agree": 10, "disagree": 0}, "mean_difference": 0.55, "mean_absolute_difference_as_percent_of_the_mean_size": 82.6, "mean_absolute_difference_in_changes_between_members_as_percent_of_their_mean_size": 31.7}}}, {"quantity": "the reaction energy, in eV", "methods_and_checks": ["Plane-wave PAW DFT on slabs in the DFT code, with no zero-point terms. A learned potential proposed the structures, r²SCAN+rVV10 converged them, and any other method is a single point on those. This sort of step hasn't been checked against measurements. Where 17 of our saddles' energies from the gas were set against experiments, mostly for small molecules on silicon and metals, r²SCAN+rVV10 was off by 0.38 eV on average (70% of their mean size), and too low in 16. On the same structures the error was 0.30 eV (55%) in rev-vdW-DF2, 0.28 eV (51%) in RPBE. RPBE has no dispersion term, so can put a state that dispersion binds, as it does a large adsorbed molecule, far too high. The methods' agreement is therefore also counted without it. A value “on a cluster” is a hybrid's on the slab, corrected to the named method on a cluster that is cut from it, and so isn't independent of that hybrid's."], "members": [{"member": "(000-1) with bilayer steps, at a surface Si atom at a step's edge", "r²SCAN+rVV10": -2.18, "CCSD(T) on a cluster": -2.0, "HSE06-D3(BJ)": -2.31, "rev-vdW-DF2": -1.92, "RPBE": -1.38, "ωB97M-V": -1.92}, {"member": "(000-1), at a surface C atom", "r²SCAN+rVV10": -2.65, "CCSD(T) on a cluster": -2.55, "HSE06-D3(BJ)": -2.76, "rev-vdW-DF2": -2.34, "RPBE": -1.66, "ωB97M-V": -2.49}, {"member": "(0001) with bilayer steps, at a surface C atom at a step's edge", "r²SCAN+rVV10": -2.0, "CCSD(T) on a cluster": -1.89, "HSE06-D3(BJ)": -2.12, "rev-vdW-DF2": -1.7, "RPBE": -1.0, "ωB97M-V": -1.84}, {"member": "(0001), at a surface Si atom", "r²SCAN+rVV10": -2.05, "CCSD(T) on a cluster": -1.91, "HSE06-D3(BJ)": -2.21, "rev-vdW-DF2": -1.79, "RPBE": -1.26, "ωB97M-V": -1.82}, {"member": "(11-20), at a surface Si atom", "r²SCAN+rVV10": -2.17, "CCSD(T) on a cluster": -1.98, "HSE06-D3(BJ)": -2.29, "rev-vdW-DF2": -1.9, "RPBE": -1.37, "ωB97M-V": -1.91}], "agreement": {"margin": 0.03, "all methods but CCSD(T) on a cluster and RPBE": {"on_each_member's_sign": {"agree": 5, "disagree": 0}, "on_each_pair's_order": {"agree": 8, "disagree": 0, "too_close_to_tell": 2}}, "all methods": {"on_each_member's_sign": {"agree": 5, "disagree": 0}, "on_each_pair's_order": {"agree": 8, "disagree": 0, "too_close_to_tell": 2}}, "HSE06-D3(BJ) against r²SCAN+rVV10": {"on_each_member's_sign": {"agree": 5, "disagree": 0}, "on_each_pair's_order": {"agree": 9, "disagree": 0, "too_close_to_tell": 1}, "mean_difference": -0.128, "mean_absolute_difference_as_percent_of_the_mean_size": 5.8, "mean_absolute_difference_in_changes_between_members_as_percent_of_their_mean_size": 7.7}, "rev-vdW-DF2 against r²SCAN+rVV10": {"on_each_member's_sign": {"agree": 5, "disagree": 0}, "on_each_pair's_order": {"agree": 9, "disagree": 0, "too_close_to_tell": 1}, "mean_difference": 0.28, "mean_absolute_difference_as_percent_of_the_mean_size": 12.7, "mean_absolute_difference_in_changes_between_members_as_percent_of_their_mean_size": 9.8}, "ωB97M-V against r²SCAN+rVV10": {"on_each_member's_sign": {"agree": 5, "disagree": 0}, "on_each_pair's_order": {"agree": 8, "disagree": 0, "too_close_to_tell": 2}, "mean_difference": 0.214, "mean_absolute_difference_as_percent_of_the_mean_size": 9.7, "mean_absolute_difference_in_changes_between_members_as_percent_of_their_mean_size": 21.0}, "CCSD(T) on a cluster against r²SCAN+rVV10": {"on_each_member's_sign": {"agree": 5, "disagree": 0}, "on_each_pair's_order": {"agree": 8, "disagree": 0, "too_close_to_tell": 2}, "mean_difference": 0.144, "mean_absolute_difference_as_percent_of_the_mean_size": 6.5, "mean_absolute_difference_in_changes_between_members_as_percent_of_their_mean_size": 17.5}, "RPBE against r²SCAN+rVV10": {"on_each_member's_sign": {"agree": 5, "disagree": 0}, "on_each_pair's_order": {"agree": 9, "disagree": 0, "too_close_to_tell": 1}, "mean_difference": 0.876, "mean_absolute_difference_as_percent_of_the_mean_size": 39.6, "mean_absolute_difference_in_changes_between_members_as_percent_of_their_mean_size": 42.7}}}]}